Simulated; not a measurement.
{"formula": "LaRhBi", "space_group": "Pnma", "property": "Bader charges", "method": {"name": "r²SCAN, with Bader's analysis of the density", "program": "our DFT code", "known_error": "In our tests on over 100 crystals, our DFT code's and VASP's mean charges of an element differed by 0.01 e in the median, and by about 0.3 e at most, in perchlorates, where our DFT code's match a calculation with all the electrons."}, "notes": ["A Bader charge is not an oxidation state: in a salt it's usually smaller, and in an alloy it also counts how the atoms share the space.", "Our own script averages the atoms' charges, and gives any maximum of the density on a bond between two like atoms of a non-metal or metalloid to those atoms.", "Electrons between the atoms, as in an electride, count as an atom's unless the density has a maximum there.", "The values leave out spin–orbit coupling."], "structure": {"cell": {"a": 7.64, "b": 4.839, "c": 8.024}, "sites": [["La", "4c", 0.0198, 0.25, 0.1969], ["Rh", "4c", 0.2934, 0.25, 0.9226], ["Bi", "4c", 0.1811, 0.25, 0.5912]], "relaxed_in": "r²SCAN", "starting_structure": "a calculated one from the Alexandria database"}, "values": {"mean_charges_e": {"La": 1.46, "Rh": -1.0, "Bi": -0.45}, "mean_basin_volumes_Å3": {"La": 22.6, "Rh": 23.9, "Bi": 27.6}}, "ground_state": {"method": "r²SCAN", "program": "our DFT code", "energy_above_hull_meV_per_atom": 36, "magnetic_order": "none"}, "notes_on_the_results": {"notes": ["The remaining notes are on the crystal's structure and ground state.", "Another structure of this formula, one built by analogy with a form of TbRhBi, in space group P-62m, lies 7 meV per atom below the crystal."]}, "run_times": {"this_property": ["Our DFT code, r²SCAN single point with Bader charges (12 atoms, 320 k-points): 27 s on 16 vCPUs (Intel Xeon)."]}}